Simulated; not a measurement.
{"formula": "CuMn2O4", "space_group": "Imma", "property": "magnetic moments under pressure", "method": {"name": "r²SCAN+U (U = 1.7 eV on Mn), from cells of slightly less and more volume with the shape and atoms relaxed, at 0 K", "program": "dft", "known_error": "In our tests of r²SCAN on three strongly magnetic metals, the net moment's fall with pressure was within 12% of the measured one in two of them, but three times too small in YFe₂, and in 29 crystals whose d ln m/d ln V was 1 or more, another meta-GGA found no magnetic order in half, and typically differed by a factor of two in the rest."}, "notes": ["The remaining notes are on the crystal's structure and ground state.", "r²SCAN binds monovalent Cu in oxides too weakly against divalent Cu and the metal, by about 0.1 eV for each Cu atom in our test against measurement. So it makes Cu₂O unstable against CuO and Cu, though the real one is stable.", "r²SCAN+U can choose the wrong magnetic order, or give one to a crystal that really has none."], "caution": "The crystal's structure or ground state is in some doubt; see the notes after the results.", "structure": {"cell": {"a": 5.783, "b": 5.784, "c": 8.786}, "sites": [["Cu", "4e", 0, 0.25, 0.617], ["Mn", "4a", 0, 0, 0], ["Mn", "4c", 0.25, 0.25, 0.25], ["O", "8h", 0, 0.0263, 0.2501], ["O", "8i", 0.2261, 0.25, 0.0244]], "relaxed_in": "r²SCAN+U (U = 1.7 eV on Mn)", "starting_structure": "a calculated one from the Materials Project"}, "values": {"log_moment_slope_with_log_volume": 0.62, "hydrostatic_bulk_modulus_GPa": 164}, "measured": ["Measured on CuMn2O4 (Fd-3m): bulk modulus 198 GPa."], "ground_state": {"method": "r²SCAN+U", "program": "dft", "energy_above_hull_meV_per_atom": 29, "magnetic_order": "ferrimagnetic", "kind_of_order_is_decided_in_this_method": false}, "notes_on_the_results": {"notes": ["With 2% less and more volume (steps of 0.02 in ln V), and the shape and atoms relaxed, in the same magnetic order, the pressure changes by +3.44 and −3.14 GPa, which is a bulk modulus of 164 GPa. Each 1% of volume changes a by 0.34%, b by 0.31% and c by 0.35%.", "The integral of the spin density's size, which is 1.18 μB per atom, changes by −1.25% when squeezed and by +1.25% when stretched, so d ln m/d ln V is 0.62. The net moment doesn't change.", "The remaining notes are on the crystal's structure and ground state.", "The crystal's relaxation began in space group C2/m with 14 atoms in the primitive cell, and ended within 0.03 Å of the higher symmetry of space group Imma.", "The crystal comes out as a metal with its U, which suits insulators: a U favours moments, and an order of charges or orbitals that would open a gap can be missed."]}, "run_times": {"this_property": ["r²SCAN+U relaxation in a fixed cell, 6 runs (14 atoms, 576 k-points, spin-polarised): from 27 s (2 steps) to 2.1 min (5 steps) on 16 vCPUs (Intel Xeon), summing to 5.9 min."]}}